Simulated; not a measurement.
{"formula": "K3SbO3", "space_group": "P2_13", "property": "elastic stiffness", "method": {"name": "r²SCAN, from the stresses under strains of about 1% with the atoms relaxed, at 0 K", "program": "dft", "known_error": "In our tests of r²SCAN on semiconductors and insulators without moments, the bulk modulus was typically 6% from the measured one (167 crystals), and the shear modulus 4%, mostly too high (57)."}, "notes": ["The constants are the independent ones, in Voigt's notation.", "The first three moduli are a polycrystal's, as Hill's means of Reuss's and Voigt's bounds, and they give the sound speeds and the Debye temperature. The hydrostatic bulk modulus is a single crystal's, in the limit of zero pressure. The minimum conductivity is Cahill's estimate of what vibrations alone would carry in the same solid fully disordered, at high temperature, and isn't the crystal's.", "An elastically stable crystal can still have unstable vibrations.", "The values leave out spin–orbit coupling.", "The remaining notes are on the crystal's structure and ground state.", "The gap in r²SCAN is typically 20 to 30% too narrow, by our tests."], "values": {"bulk_modulus_GPa": 23.2, "shear_modulus_GPa": 10.5, "young_modulus_GPa": 27.3, "poisson_ratio": 0.3, "elastically_stable": true, "elastic_constants_GPa": {"C11": 33.8, "C12": 17.9, "C44": 12.6}, "density_g_per_cm3": 3.26, "hydrostatic_bulk_modulus_GPa": 23.2, "bulk_modulus_bounds_GPa": [23.2, 23.2], "shear_modulus_bounds_GPa": [10.2, 10.7], "universal_anisotropy_index": 0.26, "bulk_over_shear_modulus": 2.21, "young_moduli_along_x_y_z_GPa": [21.4, 21.4, 21.4], "linear_compressibilities_along_x_y_z_per_TPa": [14.4, 14.4, 14.4], "longitudinal_sound_speed_km_per_s": 3.37, "transverse_sound_speed_km_per_s": 1.79, "mean_sound_speed_km_per_s": 2.0, "debye_temperature_K": 217, "minimum_lattice_thermal_conductivity_W_per_m_K": 0.51}, "structure": {"cell": {"a": 8.36}, "sites": [["K", "4a", 0.0238, 0.0238, 0.0238], ["K", "4a", 0.284, 0.284, 0.284], ["K", "4a", 0.7893, 0.7893, 0.7893], ["Sb", "4a", 0.5141, 0.5141, 0.5141], ["O", "12b", 0.0054, 0.2138, 0.4416]], "relaxed_in": "r²SCAN", "starting_structure": "a measured one from the Crystallography Open Database"}, "ground_state": {"method": "r²SCAN", "program": "dft", "energy_above_hull_meV_per_atom": 0, "magnetic_order": "none"}, "notes_on_the_results": {"notes": ["The remaining notes are on the crystal's structure and ground state.", "An estimate puts this formula's other structure higher. It rests on a stored DFT result in the DFT code's r²SCAN+rVV10, shifted by a fit to the scale of the DFT code's r²SCAN. Only the shift depends on a structure that a learned potential relaxed."]}, "run_times": {"this_property": ["r²SCAN relaxation in a fixed cell for the elastic constants, 3 runs (28 atoms, 32 k-points): from 17 s (3 steps) to 39 s (5 steps) on 16 vCPUs (AMD EPYC), summing to 94 s."]}}